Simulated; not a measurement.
{"formula": "UNiZn", "space_group": "P-62m", "property": "plasma frequency and Fermi velocity", "method": {"name": "r²SCAN", "program": "The DFT code and BoltzTraP2 26.3.1", "known_error": "In our tests on 28 metals, its plasma frequencies missed the measured ones by 13% in the median and were mostly too high, most of all in the magnets Fe and FeSn, at 1.7 and 2.6 times the measured."}, "notes": ["BoltzTraP2 interpolated the bands from 2158 irreducible k-points. The sums over the Fermi surface are at 300 K, without spin–orbit coupling, averaged over magnetic domains. The plasma frequency is Drude's, unscreened. All electrons are taken to have one mean free path λ, which isn't calculated. Correlations that make electrons heavier are left out.", "In reality an actinide's 5f bands are much changed by spin–orbit coupling and by correlation, which are left out, so these figures are only a rough guide wherever those bands reach the Fermi level.", "These are the figures of the magnetic order that is given, and can change much with that order.", "The remaining notes are on the crystal's structure and ground state.", "A partly filled 5f shell has several states in r²SCAN, and a calculation can end in one that is up to 0.1 eV per atom above the lowest, with another gap and another ranking of the magnetic orders. In our tests, r²SCAN's volumes for metals with moments on uranium ran from 4% too small to 7% too large.", "DFT can miss strong correlation in the 5f bands of uranium, so the real states at the Fermi level may be quite different.", "r²SCAN can give a metal moments that are too large, or that the real one lacks, and can choose the wrong order."], "caution": "The crystal's structure or ground state is in some doubt; see the notes after the results.", "structure": {"cell": {"a": 6.563, "c": 4.076}, "sites": [["U", "3f", 0.4263, 0, 0], ["Ni", "1a", 0, 0, 0], ["Ni", "2d", "1/3", "2/3", 0.5], ["Zn", "3g", 0.7719, 0, 0.5]], "relaxed_in": "r²SCAN", "starting_structure": "a calculated one from the Open Quantum Materials Database"}, "values": {"plasma_frequency_eV": 1.79, "rms_fermi_velocity_1e5_m_per_s": 1.91, "resistivity_times_mean_free_path_1e-16_ohm_m2": 32.0, "lowest_plasma_frequency_eV": 1.76, "highest_plasma_frequency_eV": 1.8, "resistivity_times_mean_free_path_along_best_axis_1e-16_ohm_m2": 30.6, "resistivity_times_mean_free_path_along_worst_axis_1e-16_ohm_m2": 35.3}, "ground_state": {"method": "r²SCAN", "program": "dft", "energy_above_hull_meV_per_atom": 46, "magnetic_order": "antiferromagnetic"}, "notes_on_the_results": {"notes": ["The plasma frequency is 1.80 eV in the ab plane and 1.76 along c, with a root mean square of 1.79. On their own k-mesh, these sums have 0.57 states per eV and atom at the Fermi level.", "The resistivity times λ is 30.6 × 10⁻¹⁶ Ω m² in the ab plane and 35.3 along c, with a harmonic mean of 32.0.", "The remaining notes are on the crystal's structure and ground state.", "The ground state's moments on uranium are the spins alone, without the orbital moments that spin–orbit coupling brings. The real moments on uranium, and their order, may be quite different, and in many such metals they vanish.", "In its magnetic order, a distortion shifts atoms by up to 0.01 Å, which is averaged out in the structure that is given.", "Spin–orbit coupling takes the ground state's density of states at the Fermi level from 0.63 to 0.76 per eV per atom."]}, "run_times": {"this_property": ["r²SCAN single point with band energies, 16 runs (18 atoms, 384 k-points, spin-polarised): from 14 min (bands at 255 k-points) to 19 min (bands at 360 k-points) on 16 vCPUs (AMD EPYC), summing to 4.4 h.", "BoltzTraP2, band interpolation and Boltzmann transport, 5 runs (18 atoms, 28 bands): from 5 s (115 irreducible k-points) to 40 s (2,158 irreducible k-points) on 4 vCPUs, summing to 68 s.", "Together these used 70 vCPU-hours."]}}